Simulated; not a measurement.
{"formula": "Na5YbTaP4", "space_group": "Cc", "property": "electric field gradients and quadrupole couplings", "method": {"name": "r²SCAN", "program": "dft", "known_error": "In our tests on 74 crystals, 83 quadrupole couplings of various elements lay typically 10% from the measured ones, and within 25% four times in five, though small ones can be far off."}, "notes": ["The gradients are for atoms at rest. Vzz is the tensor's principal value of largest size. A coupling is the size of eQVzz/h, for the isotope's tabulated quadrupole moment Q (Stone, IAEA, INDC(NDS)-0833, 2021). A site's number counts its element's sites in the structure's order.", "Spin–orbit coupling is left out, which can move the gradients at and beside Yb and Ta. In our tests it moved some heavy elements' by next to nothing, and Bi's in Bi₂Se₃ by over half.", "The remaining notes are on the crystal's structure and ground state.", "r²SCAN binds trivalent Yb too weakly, by about 0.6 eV for each Yb atom beyond its usual error, and divalent YbCl₂ by 0.4, in our tests against measurement.", "r²SCAN puts ytterbium's filled 4f states too high, so the real gap may be much wider than r²SCAN's.", "With spin–orbit coupling a gap in r²SCAN is usually too narrow, so it needn't be nearer the real one than the gap without."], "caution": "Some of these results are doubtful; see the notes after them.", "structure": {"cell": {"a": 9.169, "b": 15.988, "c": 7.126, "beta": 92.57}, "sites": [["Na", "4a", 0, 0.0342, 0], ["Na", "4a", 0.0096, 0.3595, 0.333], ["Na", "4a", 0.2261, 0.4306, 0.7947], ["Na", "4a", 0.2889, 0.0698, 0.3529], ["Na", "4a", 0.3009, 0.2651, 0.4971], ["Yb", "4a", 0.2063, 0.2362, 0.0071], ["Ta", "4a", 0.0056, 0.1664, 0.6092], ["P", "4a", -0.0013, 0.3071, 0.724], ["P", "4a", 0.0147, 0.1727, 0.2752], ["P", "4a", 0.2162, 0.0995, 0.7442], ["P", "4a", 0.2841, 0.3999, 0.19]], "relaxed_in": "r²SCAN", "starting_structure": "a guess, made by putting other elements into another crystal's structure, and relaxing or resizing it with learned potentials"}, "values": {"sites": {"Na1": {"Vzz_1e21_V_per_m2": -0.63, "asymmetry": 0.36, "Vzz_axis": "at 29° to its shortest bond (to P)", "isotope": "23Na", "quadrupole_coupling_size_MHz": 1.59, "highest_NQR_line_MHz": 0.81}, "Na2": {"Vzz_1e21_V_per_m2": -0.92, "asymmetry": 0.89, "Vzz_axis": "at 32° to its shortest bond (to P)", "isotope": "23Na", "quadrupole_coupling_size_MHz": 2.31, "highest_NQR_line_MHz": 1.3}, "Na3": {"Vzz_1e21_V_per_m2": 0.89, "asymmetry": 0.9, "Vzz_axis": "at 81° to its shortest bond (to P)", "isotope": "23Na", "quadrupole_coupling_size_MHz": 2.25, "highest_NQR_line_MHz": 1.27}, "Na4": {"Vzz_1e21_V_per_m2": 0.76, "asymmetry": 0.54, "Vzz_axis": "at 89° to its shortest bond (to P)", "isotope": "23Na", "quadrupole_coupling_size_MHz": 1.9, "highest_NQR_line_MHz": 0.996}, "Na5": {"Vzz_1e21_V_per_m2": 0.52, "asymmetry": 0.61, "Vzz_axis": "at 86° to its shortest bond (to P)", "isotope": "23Na", "quadrupole_coupling_size_MHz": 1.3, "highest_NQR_line_MHz": 0.688}, "Yb": {"Vzz_1e21_V_per_m2": null}, "Ta": {"Vzz_1e21_V_per_m2": -7.79, "asymmetry": 0.56, "isotope": "181Ta", "quadrupole_coupling_size_MHz": 597, "highest_NQR_line_MHz": 124}, "P1": {"Vzz_1e21_V_per_m2": -2.58, "asymmetry": 0.36}, "P2": {"Vzz_1e21_V_per_m2": -4.08, "asymmetry": 0.38}, "P3": {"Vzz_1e21_V_per_m2": -3.09, "asymmetry": 0.31}, "P4": {"Vzz_1e21_V_per_m2": -3.1, "asymmetry": 0.25}}}, "ground_state": {"method": "r²SCAN", "program": "dft", "energy_above_hull_meV_per_atom": 5, "magnetic_order": "none"}, "notes_on_the_results": {"notes": ["In 10²¹ V/m², Vzz comes out as −10.8 (asymmetry 0.38) at Yb. That isn't given as a value, since the f shell may be partly filled, and this calculation can't be relied on for which of its orbitals are filled.", "Where the asymmetry is near 1, Vzz's sign and axis say little.", "The remaining notes are on the crystal's structure and ground state.", "Spin–orbit coupling takes the ground state's density of states at the Fermi level from 0.00 to 0.94 per eV per atom."]}, "run_times": {"this_property": ["r²SCAN single point with electric field gradients (22 atoms, 80 k-points): 53 s on 16 vCPUs (Intel Xeon)."]}}